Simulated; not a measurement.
{"formula": "Ti5AlGe3", "space_group": "P6_3/mcm", "property": "relaxed structure and formation energy", "method": {"name": "r²SCAN", "program": "dft", "known_error": "On alloys and other crystals with few anions or none in our tests, it missed measured formation enthalpies by 0.05 eV per atom and volumes by 1.5% on average. Its competing phases and elements may have used any of our builds. Put on one zero, their energies agreed within 0.13 meV per atom in nine of ten, but about one magnetic run in fifty ended in another state."}, "notes": ["The hull is built from a list of measured and predicted phases of these elements, in the same method. Most of those were relaxed by a learned potential and then loosely by DFT, which in a few left the potential's cell as it was.", "In our tests the cohesive energies of 22 transition metals missed by 0.4 eV per atom on average, and a compound carries its elements' errors in proportion.", "The states at the Fermi level are averaged over about 0.1 eV.", "A label such as Ti1 counts that element's sites, in the structure's order.", "The formation energy is relative to ω-Ti (lower in r²SCAN than its usual form), fcc Al and diamond Ge.", "Our list of phases has no other structure of this formula, so none was compared."], "caution": "Some of these results are doubtful; see the notes after them.", "values": {"formation_energy_eV_per_atom": -0.616, "energy_above_hull_meV_per_atom": 85, "cohesive_energy_eV_per_atom": 4.91, "band_gap_eV": 0.0, "states_at_fermi_level_per_eV_per_atom": 0.66, "unenhanced_sommerfeld_coefficient_mJ_per_K2_per_mol_of_atoms": 1.56, "density_g_per_cm3": 5.71, "volume_Å3_per_atom": 15.66, "magnetic_order": "antiferromagnetic", "kind_of_order_is_decided_in_this_method": true, "net_moment_μB_per_formula_unit": 0.0, "dimensions_of_bonding": 3, "is_polar": false, "nearest_neighbours_Å": {"Ti–Al": 2.57, "Ti–Ge": 2.62, "Ti–Ti": 2.68}, "neighbours": {"Ti1": "8 Ti (2 at 2.68 and 6 at 3.12 Å) and 6 Ge at 2.78 Å", "Ti2": "2 Al at 2.57 Å, 5 Ge (1 at 2.62, 2 at 2.67 and 2 at 2.79 Å) and 8 Ti (4 at 3.12 and 4 at 3.46 Å)", "Ge": "9 Ti at 2.62 to 2.79 Å", "Al": "6 Ti at 2.57 Å and 2 Al at 2.68 Å"}, "shortest_distances_of_other_pairs_Å": {"Ge–Ge": 3.25, "Ge–Al": 3.26}, "lowest_mixture_of_other_formulas": [{"formula": "Ti5Ge3", "space_group": "P6_3/mcm", "share_of_atoms": 0.652, "formation_energy_eV_per_atom": -0.75, "structure_is_from": "the Materials Project"}, {"formula": "Ti5Ge4", "space_group": "Pnma", "share_of_atoms": 0.2, "formation_energy_eV_per_atom": -0.737, "structure_is_from": "the Materials Project"}, {"formula": "TiAl3", "space_group": "I4/mmm", "share_of_atoms": 0.148, "formation_energy_eV_per_atom": -0.44}], "energy_above_that_mixture_meV_per_atom": 85}, "structure": {"cell": {"a": 7.796, "c": 5.355}, "sites": [["Ti", "4d", "1/3", "2/3", 0], ["Ti", "6g", 0.2819, 0, 0.25], ["Ge", "6g", 0.6185, 0, 0.25], ["Al", "2b", 0, 0, 0]], "relaxed_in": "r²SCAN", "before_relaxation": {"source": "a guess, made by putting other elements into a known structure and scaling its cell", "space_group": "P6_3/mcm", "cell": {"a": 7.8, "c": 5.433}, "sites": [["Ti", "4d", "1/3", "2/3", 0], ["Ti", "6g", 0.2407, 0, 0.25], ["Ge", "6g", 0.6025, 0, 0.25], ["Al", "2b", 0, 0, 0]]}}, "notes_on_the_results": {"notes": ["DFT reaches this structure both by itself and after a learned potential has taken the relaxation's first steps. No distortion of lower symmetry was looked for, except any that an order of spins or orbitals brings, so the crystal may be unstable against one.", "Only some starts reach its moments, and DFT often gives such a metal moments that the real one lacks, so this one's may not be real."]}, "run_times": {"relaxation_and_ground_state": ["The learned potential PET-MAD, first guess at the structure, which DFT may not use (18 atoms): 17 s on 4 vCPUs (AMD EPYC).", "r²SCAN single point, 7 runs (18 atoms): from 24 s (45 k-points, spin-polarised) to 78 s (175 k-points, spin-polarised, light settings) on 4 vCPUs, summing to 5.5 min.", "r²SCAN single point, 22 runs: from 9 s (18 atoms, 441 k-points) to 3.4 min (36 atoms, 240 k-points, spin-polarised) on 16 vCPUs, summing to 18 min.", "r²SCAN relaxation, 10 runs: from 17 s (18 atoms, 80 k-points, spin-polarised, 6 steps) to 1.8 min (36 atoms, 100 k-points, spin-polarised, 5 steps) on 16 vCPUs (AMD EPYC), summing to 9.1 min.", "r²SCAN single point with band energies (36 atoms, 240 k-points, bands at 60 k-points, spin-polarised): 2.0 min on 16 vCPUs (AMD EPYC).", "Together these used 8.1 vCPU-hours."]}}